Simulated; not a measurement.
{"formula": "Rb3AgMg2Br9", "space_group": "P-3m1", "property": "magnetic ground state among collinear orders", "method": {"name": "r²SCAN+rVV10", "program": "dft", "known_error": "On oxides and halides that come out as metals without a U in our tests, it told rightly whether a magnet has a net moment or is an antiferromagnet in 25 of 44, and gave moments to 32 of 38 that have no magnetic order. Its competing phases and elements may have used any of our builds. Put on one zero, their energies agreed within 0.13 meV per atom in nine of ten, but about one magnetic run in fifty ended in another state."}, "notes": ["The moments are spins alone, and a site's is that within a sphere whose radius is about 0.4 of its atom's shortest bond.", "A label such as Br2 counts that element's sites, in the structure's order.", "Without a U, r²SCAN+rVV10 can turn an insulating oxide or halide with moments into a metal.", "r²SCAN+rVV10 can give a metal moments that are too large, or that the real one lacks, and can choose the wrong order."], "caution": "Some of these results are doubtful; see the notes after them.", "structure": {"cell": {"a": 7.507, "c": 9.284}, "sites": [["Rb", "1a", 0, 0, 0], ["Rb", "2d", "1/3", "2/3", 0.3383], ["Ag", "1b", 0, 0, 0.5], ["Mg", "2d", "1/3", "2/3", 0.8394], ["Br", "3e", 0.5, 0, 0], ["Br", "6i", 0.1704, 0.8296, 0.6676]], "relaxed_in": "r²SCAN+rVV10", "starting_structure": "a calculated one from the Alexandria database"}, "values": {"magnetic_order": "ferromagnetic", "kind_of_order_is_decided_in_this_method": false, "net_moment_μB_per_formula_unit": 1.0, "magnetisation_T": 0.026, "site_moments_μB": {"Ag": 0.28, "Br2": 0.09}, "spin_polarisation_at_fermi_level_percent": -58, "whole_band_gap_of_the_insulating_spin_eV": 3.36, "list_of_orders": [{"order": "parallel spins", "energy_meV_per_magnetic_atom": 0}, {"order": "spins opposed in all of the Ag–Ag pairs at 9.28 Å", "energy_meV_per_magnetic_atom": 0.4}, {"order": "no moments", "energy_meV_per_magnetic_atom": 17.8}]}, "ground_state": {"method": "r²SCAN+rVV10", "program": "dft", "energy_above_hull_meV_per_atom": 57}, "notes_on_the_results": {"notes": ["By their coarse meshes of k-points, the list's energies can be several meV off.", "The polarisation is averaged over about 0.1 eV, and is negative since it favours the minority spin.", "The magnetic order is undecided, since the lowest states are too close to rank with confidence. One of them has opposed spins and no net moment, and the values are for another. The spins lie 7.5 Å or more apart and hardly couple, so they would be paramagnetic at all but the lowest temperatures.", "This is the lowest state found from seven collinear starts. The list's distances and energies, per Ag, are from rougher runs with fewer k-points, on the structure relaxed from parallel spins. With the full k-points, and relaxed only where that promised a gain, the best other state lies 0.7 meV per Ag higher.", "The Ag ions lie on a symmetry axis and, by a rough count from the net moment, may have their d level partly filled. Uniform strains that split it led to no clearly lower state, but no run started from a Jahn–Teller distortion that alternates from ion to ion. So r²SCAN+rVV10 could have missed a gap that needs such a distortion, or an order of the orbitals or charges.", "The ground state's Fermi level lies about 0.2 eV below a gap of about 3.0 eV, with 1 hole between them for every 15 atoms. It is a half-metal, with its gap in the majority spin. The polarisation's average reaches an edge of that gap, so the polarisation isn't a half-metal's 100% in the other spin, and the crystal may only be near one."]}}